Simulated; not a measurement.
{"material": "amorphous SiO₂/largely crystalline HfO₂ with an oxide layer of 75% Pb and 25% Th", "family": "dipole layers between amorphous silica and largely crystalline hafnia", "design": {"dopant": "Pb", "codopant": "Th", "share": 25}, "added_cations_1e14_per_cm2": {"Pb": 5.44, "Th": 1.81}, "method": "Learned potentials made this structure. NEP89 quenched the two films, and PET-MAD relaxed them, and then, with every mass set to 25 u, melted the middle of the stack at 5000 K, held it at 3200 K for 4.5 ps, cooled it to 1400 K in 9 ps and then to 100 K, and relaxed it. r²SCAN at 500 eV (PAW, Γ point, dipole correction) then relaxed it for up to 12 steps, towards 0.12 eV/Å. Atoms tagged 0 stayed where the potentials put them, and those tagged 2 moved as one body. The undoped stacks' and crystalline oxides' values were calculated beforehand in the DFT code, with the same PAW files. A threshold shift is the vacuum step of a blank, which is the same stack with a layer of HfO₂, less this stack's.", "check_against_measurements": "This method missed its check: for six elements, differences between mean shifts were 0.32 V off, where 0.25 was allowed and predicting no change gives 0.44. That supports a large change's direction, and not its size. The other quantities are unchecked. No measured shift was compared for Pb. No measured shift was compared for Th.", "limits": "There is no silicon channel, gate metal or fixed charge, and the layer was put at the interface by hand. The potentials have no explicit long-range electrostatics. PET-MAD's energies favour large dipoles more than r²SCAN's do, so it probably exaggerates differences between layers. The slab's free faces can set its gap. The melt's height is fixed by an assumed volume for each oxide, which the added thickness mostly repeats.", "note": "This is one small glass. Its step scatters from glass to glass by 0.6 to 1.2 V, depending on the layer, so only the mean of many is a prediction. A state's shares are as the DFT code divides it among the atoms, and another division would give other shares.", "zero_of_the_shifts": "The blank only adds HfO₂ to HfO₂, which should shift nothing, yet its vacuum step lies 0.26 ± 0.05 V from that of the stack with no layer, for an unknown cause. So the zero of these shifts is unsure by about that much, and those from the blank were mostly more negative than the measured ones.", "threshold_shift_of_all_cells_V": {"mean": -0.705, "standard_error": 0.078, "cells": 128, "mean_from_the_stack_with_no_layer": -0.44}, "r2SCAN": {"vacuum_step_hafnia_less_silica_eV": 1.037, "slab_gap_eV": 3.39, "highest_filled_state_shares": {"Si": 0.0, "O": 0.94, "Hf": 0.06, "Th": 0.0, "Pb": 0.0}, "lowest_empty_state_shares": {"Si": 0.01, "O": 0.37, "Hf": 0.18, "Th": 0.01, "Pb": 0.42}, "threshold_shift_V": -1.433, "largest_force_left_eV_per_angstrom": 0.079, "dopants": {"Pb": {"effective_coordination_number": 3.88, "oxygen_bond_angstrom": 2.401, "share_of_its_oxygens_on_Si": 0.4, "share_of_its_oxygens_on_Hf": 0.55}, "Th": {"effective_coordination_number": 5.34, "oxygen_bond_angstrom": 2.306, "share_of_its_oxygens_on_Si": 0.27, "share_of_its_oxygens_on_Hf": 0.55}}, "Si_O_Si_bridges": 44, "oxygens_on_one_Si": 8, "O_O_bonds": 0}, "structure_from_the_learned_potentials": {"cell_angstrom": [10.5, 10.5, 31.0], "elements": "Si O O Si Si Si Si O O Si Si O Si O O O O O O Si O O Si O O O O Si O Si O Si O O O O O O Si O O O Si O Si O Si Si O Si O Si Si O O Si O O O O O O O Si O Si O O O O O O O O O O Hf O O O O O O Hf Hf O Hf Hf Hf Hf O Hf O O Hf Hf Hf O O O O O O Hf Hf O O O O O O O Hf O O Hf O O O O O Hf O Hf O O O O O O O Hf O Hf O Hf Hf O O O Hf O Hf Hf Th O Pb O Pb O O O O O O Th Pb O O Pb Pb Pb", "tags": "111001111100101010001101100110101000101010111000011100101001101101110101111211211211111112111211211121221121112122111221211122121221121121112211111111111111111111", "positions_angstrom": [[1.413, 9.412, 13.13], [3.848, 4.147, 10.914], [3.689, 5.993, 12.838], [3.596, 3.694, 6.766], [5.059, 10.08, 8.586], [8.403, 6.211, 14.026], [0.87, 3.596, 12.974], [8.909, 1.05, 11.959], [6.898, 2.518, 13.078], [2.095, 6.278, 12.655], [6.963, 6.134, 8.354], [6.933, 4.547, 8.644], [9.55, 10.25, 11.286], [4.485, 0.013, 5.376], [4.568, 6.569, 10.473], [4.47, 0.942, 7.89], [2.021, 2.5, 12.618], [0.477, 1.61, 8.033], [4.698, 9.013, 7.438], [1.615, 8.083, 7.225], [10.45, 3.022, 14.152], [10.198, 5.764, 9.504], [4.222, 6.594, 6.719], [1.206, 9.945, 14.635], [7.889, 3.662, 10.924], [10.227, 4.294, 7.376], [6.672, 10.283, 8.753], [5.589, 7.805, 10.387], [5.984, 4.93, 12.172], [5.058, 1.201, 6.373], [7.761, 3.146, 15.82], [3.952, 9.093, 5.975], [10.198, 0.071, 9.872], [4.401, 7.62, 5.438], [2.312, 8.982, 6.016], [0.42, 6.954, 7.153], [1.429, 5.062, 13.545], [8.428, 6.353, 7.651], [4.143, 3.036, 9.785], [5.656, 6.439, 7.462], [0.018, 9.491, 12.322], [4.059, 3.789, 8.314], [3.012, 1.364, 12.02], [3.354, 1.716, 10.412], [7.193, 3.256, 9.536], [4.502, 2.638, 5.922], [7.608, 0.792, 7.854], [0.862, 3.185, 7.85], [8.03, 2.126, 8.725], [7.742, 8.376, 12.271], [2.41, 10.359, 12.223], [0.746, 4.864, 10.356], [9.959, 5.845, 7.892], [2.048, 3.235, 6.75], [8.372, 9.145, 10.995], [10.395, 0.1, 8.287], [6.846, 7.26, 9.513], [1.39, 3.783, 9.277], [3.802, 5.15, 6.118], [4.804, 9.203, 9.953], [4.418, 1.362, 12.825], [8.996, 0.065, 7.425], [8.729, 7.182, 12.734], [4.558, 5.412, 11.613], [0.916, 9.347, 8.026], [7.256, 3.939, 12.409], [5.736, 2.584, 9.905], [6.207, 8.009, 11.863], [6.688, 1.162, 6.538], [0.137, 3.973, 11.566], [2.917, 7.122, 7.634], [7.48, 9.486, 13.432], [5.138, 6.948, 19.533], [3.906, 2.637, 21.41], [9.177, 2.68, 20.9], [6.737, 0.363, 25.624], [6.496, 3.464, 17.298], [6.022, 8.091, 16.956], [8.667, 6.14, 23.984], [1.5, 8.505, 20.915], [2.82, 1.417, 18.91], [9.931, 4.099, 23.243], [6.26, 3.803, 20.877], [8.232, 4.097, 19.965], [7.065, 8.754, 15.326], [7.636, 2.76, 18.653], [2.091, 10.352, 20.006], [5.618, 5.676, 21.081], [0.147, 2.459, 22.2], [5.265, 5.94, 24.494], [9.262, 7.663, 21.872], [5.626, 2.289, 22.518], [2.973, 2.445, 15.721], [3.578, 9.531, 24.452], [5.54, 9.808, 20.86], [10.327, 6.017, 22.749], [7.604, 7.718, 23.278], [3.688, 10.404, 21.623], [1.47, 4.311, 17.417], [9.708, 4.473, 18.574], [6.65, 4.941, 25.468], [6.56, 9.416, 19.098], [0.37, 7.641, 23.748], [5.497, 9.982, 24.434], [3.189, 7.349, 20.246], [6.53, 8.409, 21.75], [7.411, 2.806, 23.534], [6.368, 6.053, 22.84], [9.626, 9.723, 20.654], [3.731, 7.554, 22.148], [1.989, 2.603, 23.369], [10.226, 5.788, 20.685], [2.742, 0.675, 23.196], [6.063, 8.01, 24.604], [3.549, 5.302, 20.709], [10.22, 7.826, 20.02], [8.778, 9.236, 16.048], [6.383, 0.395, 22.816], [4.623, 4.227, 23.47], [4.612, 3.891, 18.126], [3.511, 6.671, 24.996], [2.876, 4.138, 22.41], [3.338, 9.834, 16.776], [5.116, 9.917, 17.531], [8.546, 9.397, 23.895], [9.89, 0.931, 23.339], [8.261, 4.725, 13.386], [8.902, 2.527, 25.573], [5.852, 1.278, 20.545], [1.838, 5.766, 22.961], [4.458, 1.417, 24.02], [1.023, 4.801, 19.353], [8.976, 7.72, 18.452], [8.18, 1.056, 24.454], [3.879, 9.215, 19.454], [10.185, 9.48, 22.67], [8.304, 4.182, 24.669], [1.376, 3.641, 20.934], [1.237, 0.853, 21.48], [0.837, 9.914, 18.468], [2.461, 7.799, 23.752], [1.456, 9.73, 23.5], [4.483, 2.362, 19.443], [6.961, 7.17, 18.543], [1.732, 0.771, 16.588], [7.071, 6.863, 14.646], [5.091, 1.93, 14.855], [9.549, 6.102, 15.174], [8.878, 1.225, 14.275], [7.458, 6.016, 20.232], [1.549, 6.728, 19.097], [5.881, 10.362, 15.633], [1.696, 5.975, 11.097], [7.068, 5.333, 17.65], [10.276, 1.842, 16.756], [9.828, 3.932, 16.308], [8.77, 0.284, 18.849], [5.438, 1.412, 17.824], [1.807, 7.799, 13.126], [6.459, 0.741, 11.677], [10.5, 7.978, 16.422], [3.3, 4.574, 16.303]]}, "structure_after_r2SCAN": {"cell_angstrom": [10.5, 10.5, 31.0], "elements": "Si O O Si Si Si Si O O Si Si O Si O O O O O O Si O O Si O O O O Si O Si O Si O O O O O O Si O O O Si O Si O Si Si O Si O Si Si O O Si O O O O O O O Si O Si O O O O O O O O O O Hf O O O O O O Hf Hf O Hf Hf Hf Hf O Hf O O Hf Hf Hf O O O O O O Hf Hf O O O O O O O Hf O O Hf O O O O O Hf O Hf O O O O O O O Hf O Hf O Hf Hf O O O Hf O Hf Hf Th O Pb O Pb O O O O O O Th Pb O O Pb Pb Pb", "tags": "111001111100101010001101100110101000101010111000011100101001101101110101111211211211111112111211211121221121112122111221211122121221121121112211111111111111111111", "positions_angstrom": [[1.39, 9.481, 13.153], [3.825, 4.181, 10.902], [3.664, 6.041, 12.816], [3.596, 3.694, 6.766], [5.059, 10.08, 8.586], [8.324, 6.306, 14.091], [0.829, 3.661, 12.988], [8.884, 1.105, 11.976], [6.894, 2.605, 13.134], [2.07, 6.339, 12.647], [6.963, 6.134, 8.354], [6.933, 4.547, 8.644], [9.521, 10.305, 11.307], [4.485, 0.013, 5.376], [4.552, 6.59, 10.442], [4.47, 0.942, 7.89], [1.981, 2.565, 12.633], [0.477, 1.61, 8.033], [4.698, 9.013, 7.438], [1.615, 8.083, 7.225], [10.392, 3.121, 14.165], [10.199, 5.769, 9.496], [4.222, 6.594, 6.719], [1.184, 10.022, 14.655], [7.871, 3.684, 10.937], [10.227, 4.294, 7.376], [6.672, 10.283, 8.753], [5.587, 7.816, 10.385], [5.96, 4.971, 12.145], [5.058, 1.201, 6.373], [7.753, 3.321, 15.9], [3.952, 9.093, 5.975], [10.16, 0.069, 9.866], [4.401, 7.62, 5.438], [2.312, 8.982, 6.016], [0.42, 6.954, 7.153], [1.389, 5.133, 13.535], [8.428, 6.353, 7.651], [4.137, 3.052, 9.8], [5.656, 6.439, 7.462], [0.007, 9.553, 12.326], [4.059, 3.789, 8.314], [2.996, 1.431, 12.066], [3.348, 1.746, 10.444], [7.19, 3.259, 9.548], [4.502, 2.638, 5.922], [7.608, 0.792, 7.854], [0.862, 3.185, 7.85], [8.03, 2.126, 8.725], [7.684, 8.457, 12.322], [2.399, 10.425, 12.252], [0.748, 4.878, 10.356], [9.959, 5.845, 7.892], [2.048, 3.235, 6.75], [8.328, 9.205, 11.044], [10.395, 0.1, 8.287], [6.842, 7.265, 9.505], [1.39, 3.783, 9.277], [3.802, 5.15, 6.118], [4.797, 9.21, 9.948], [4.379, 1.469, 12.898], [8.996, 0.065, 7.425], [8.703, 7.321, 12.85], [4.533, 5.449, 11.597], [0.916, 9.347, 8.026], [7.243, 4.006, 12.424], [5.726, 2.604, 9.899], [6.191, 7.99, 11.864], [6.688, 1.162, 6.538], [0.113, 4.012, 11.562], [2.917, 7.122, 7.634], [7.319, 9.588, 13.437], [5.068, 7.154, 19.613], [3.852, 2.867, 21.475], [9.111, 2.873, 20.968], [6.667, 0.573, 25.716], [6.455, 3.704, 17.343], [5.953, 8.267, 17.039], [8.597, 6.349, 24.076], [1.426, 8.718, 20.999], [2.78, 1.608, 18.988], [9.861, 4.309, 23.334], [6.215, 4.023, 20.989], [8.171, 4.309, 20.055], [6.9, 8.855, 15.349], [7.502, 2.991, 18.758], [2.042, 10.566, 20.108], [5.554, 5.89, 21.177], [0.074, 2.668, 22.302], [5.194, 6.149, 24.585], [9.191, 7.869, 21.967], [5.558, 2.508, 22.609], [2.898, 2.522, 15.797], [3.507, 9.74, 24.544], [5.462, 10.012, 20.966], [10.254, 6.225, 22.848], [7.533, 7.927, 23.369], [3.616, 10.624, 21.706], [1.422, 4.465, 17.515], [9.65, 4.621, 18.634], [6.579, 5.15, 25.559], [6.504, 9.601, 19.194], [0.299, 7.85, 23.84], [5.427, 10.192, 24.525], [3.117, 7.548, 20.327], [6.448, 8.601, 21.836], [7.341, 3.016, 23.626], [6.304, 6.263, 22.93], [9.547, 9.929, 20.756], [3.659, 7.778, 22.224], [1.919, 2.812, 23.46], [10.128, 5.977, 20.764], [2.671, 0.884, 23.288], [5.992, 8.22, 24.696], [3.482, 5.521, 20.794], [10.155, 8.03, 20.124], [8.628, 9.329, 16.012], [6.312, 0.605, 22.908], [4.553, 4.436, 23.562], [4.558, 4.069, 18.165], [3.44, 6.88, 25.087], [2.81, 4.342, 22.503], [3.29, 9.92, 16.878], [5.061, 10.093, 17.626], [8.476, 9.606, 23.987], [9.82, 1.141, 23.431], [8.222, 4.85, 13.377], [8.832, 2.736, 25.665], [5.802, 1.47, 20.624], [1.768, 5.975, 23.053], [4.387, 1.626, 24.112], [0.945, 5.002, 19.449], [8.918, 7.94, 18.539], [8.109, 1.265, 24.546], [3.824, 9.423, 19.547], [10.119, 9.684, 22.779], [8.233, 4.392, 24.76], [1.298, 3.853, 21.031], [1.173, 1.071, 21.567], [0.778, 10.136, 18.559], [2.39, 8.008, 23.843], [1.386, 9.939, 23.592], [4.449, 2.549, 19.511], [6.883, 7.377, 18.654], [1.672, 0.824, 16.668], [6.967, 6.942, 14.682], [5.029, 2.065, 14.96], [9.455, 6.186, 15.257], [8.844, 1.346, 14.39], [7.39, 6.233, 20.316], [1.462, 6.928, 19.19], [5.771, 10.507, 15.672], [1.686, 6.007, 11.084], [7.004, 5.562, 17.722], [10.208, 1.932, 16.72], [9.84, 4.052, 16.378], [8.661, 0.544, 19.032], [5.379, 1.582, 17.871], [1.796, 7.864, 13.111], [6.444, 0.806, 11.796], [10.32, 8.095, 16.543], [3.236, 4.669, 16.358]]}, "run_times": ["melt and quench of 2 cells with the learned potential PET-MAD, 64 runs (162 atoms): 2,107 to 6,017 s each on 4 vCPUs (AMD EPYC, Intel Xeon).", "r²SCAN relaxation, 128 runs (162 atoms): 150 to 1,161 s each on 16 vCPUs (AMD EPYC, Intel Xeon).", "HSE06 single point, 4 runs (162 atoms): 513 to 1,019 s each on 16 vCPUs (AMD EPYC, Intel Xeon)."]}